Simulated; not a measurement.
{"formula": "NiCrV4O12", "space_group": "P1", "property": "band gap and magnetic moments under pressure", "method": {"name": "r²SCAN+U (U = 2.4 eV on Ni, 1 eV on Cr and 1 eV on V), from cells of slightly less and more volume with the shape and atoms relaxed, at 0 K", "program": "dft", "known_error": "In our tests of r²SCAN on nine mostly stiff crystals without moments, the gap's dE/d ln V was on average 1.0 eV from the measured one and its dE/dP 7 meV per GPa, though a soft crystal's error per GPa can be many times that, and those tests say nothing of a magnet's slopes."}, "notes": ["The remaining notes are on the crystal's structure and ground state.", "In our tests on oxides, the gap in r²SCAN with a U missed measured ones by 0.5 eV on average, and was about as often too wide as too narrow.", "r²SCAN+U can choose the wrong magnetic order, or give one to a crystal that really has none.", "With a U, an order of the d orbitals can distort a crystal far more than it really does."], "caution": "Some of these results are doubtful; see the notes after them.", "structure": {"cell": {"a": 5.667, "b": 6.632, "c": 6.692, "alpha": 84.02, "beta": 75.55, "gamma": 74.14}, "sites": [["Ni", "1a", 0, 0, 0], ["Cr", "1a", 0.4976, 0.8359, 0.165], ["V", "1a", 0.4784, 0.3077, 0.2898], ["V", "1a", 0.4831, 0.7212, 0.6866], ["V", "1a", 0.9873, 0.525, 0.882], ["V", "1a", 0.988, 0.1203, 0.4724], ["O", "1a", 0.0108, 0.2945, 0.0114], ["O", "1a", 0.1169, 0.9468, 0.2807], ["O", "1a", 0.1765, 0.3004, 0.43], ["O", "1a", 0.2797, 0.5434, 0.737], ["O", "1a", 0.3833, 0.878, 0.9061], ["O", "1a", 0.4676, 0.5462, 0.1844], ["O", "1a", 0.5388, 0.8385, 0.4474], ["O", "1a", 0.5874, 0.1168, 0.1147], ["O", "1a", 0.6779, 0.2555, 0.4624], ["O", "1a", 0.7864, 0.5498, 0.7209], ["O", "1a", 0.8638, 0.734, 0.0478], ["O", "1a", 0.9924, 0.0021, 0.6994]], "relaxed_in": "r²SCAN+U (U = 2.4 eV on Ni, 1 eV on Cr and 1 eV on V)", "starting_structure": "a calculated one from the Alexandria database"}, "values": {"gap_slope_with_pressure_meV_per_GPa": -0.2, "gap_slope_with_log_volume_eV": 0.01, "least_direct_gap_slope_with_log_volume_eV": -0.08, "log_moment_slope_with_log_volume": 0.15, "hydrostatic_bulk_modulus_GPa": 76.4}, "ground_state": {"method": "r²SCAN+U", "program": "dft", "energy_above_hull_meV_per_atom": 53, "band_gap_eV": 0.27, "magnetic_order": "ferrimagnetic"}, "notes_on_the_results": {"notes": ["With 1% less and more volume (steps of 0.01 in ln V), and the shape and atoms relaxed, in the same magnetic order, the pressure changes by +0.78 and −0.75 GPa, which is a bulk modulus of 76.4 GPa. Each 1% of volume changes a by 0.34%, b by 0.29% and c by 0.32%, and the angles too.", "The r²SCAN+U gap changes by 0 meV when squeezed and by 0 meV when stretched, so dE/d ln V is 0.01 eV and dE/dP is −0.2 meV per GPa.", "The least direct gap changes by +1 meV when squeezed and by −1 meV when stretched, so its dE/d ln V is −0.08 eV and its dE/dP is 1.1 meV per GPa.", "The integral of the spin density's size, which is 0.35 μB per atom, changes by −0.15% when squeezed and by +0.15% when stretched, so d ln m/d ln V is 0.15. The net moment doesn't change.", "A slope of under 1 eV in the volume is within the method's error, so even its sign is unsure.", "The remaining notes are on the crystal's structure and ground state.", "The crystal's relaxation began in space group C2 with 18 atoms in the primitive cell, and didn't keep that symmetry.", "Against the structure on which the magnetic orders were first compared, the lowest one's relaxation strains the crystal by up to 1.2% and shifts atoms by up to 0.12 Å."]}, "run_times": {"this_property": ["r²SCAN+U relaxation in a fixed cell, 11 runs (18 atoms, 175 k-points, spin-polarised): from 40 s (2 steps) to 6.2 min (10 steps) on 16 vCPUs, summing to 32 min.", "r²SCAN+U single point with band energies, 3 runs (18 atoms, 175 k-points, spin-polarised): from 84 s to 1.7 min (both of those: bands at 300 k-points) on 16 vCPUs (Intel Xeon), summing to 4.8 min.", "Together these used 9.9 vCPU-hours."]}}